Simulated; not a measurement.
{"formula": "La3Au4Si4", "space_group": "Immm", "property": "relaxed structure and formation energy", "method": {"name": "r²SCAN", "program": "our DFT code", "known_error": "On alloys and other crystals with few anions or none in our tests, it missed measured formation enthalpies by 0.05 eV per atom and volumes by 1.5% on average. Its competing phases and elements may have used any of our builds. Put on one zero, their energies agreed within 0.13 meV per atom in nine of ten, but about one magnetic run in fifty ended in another state."}, "notes": ["A learned potential took the relaxation's first steps, and DFT finished it. No distortion of lower symmetry was looked for, except any that an order of spins or orbitals brings, so the crystal may be unstable against one.", "The values with spin–orbit coupling rest on a further run, with no atom moved. All the others leave it out. In our tests on six compounds, our DFT code and VASP differed by 0.01 eV per atom on average in the coupling's effect on the formation energy.", "The hull is built from a list of measured and predicted phases of these elements, in the same method. Most of those were relaxed by a learned potential and then loosely by DFT, which in a few left the potential's cell as it was.", "In our tests the cohesive energies of 22 transition metals missed by 0.4 eV per atom on average, and a compound carries its elements' errors in proportion.", "The states at the Fermi level are averaged over about 0.1 eV.", "A label such as La1 counts that element's sites, in the structure's order.", "The formation energy is relative to double hcp La, fcc Au and diamond Si."], "values": {"formation_energy_eV_per_atom": -0.74, "energy_above_hull_meV_per_atom": 106, "cohesive_energy_eV_per_atom": 4.75, "band_gap_eV": 0.0, "states_at_fermi_level_per_eV_per_atom": 0.26, "unenhanced_sommerfeld_coefficient_mJ_per_K2_per_mol_of_atoms": 0.62, "density_g_per_cm3": 9.38, "volume_Å3_per_atom": 21.2, "magnetic_order": "none", "formation_energy_with_spin_orbit_eV_per_atom": -0.756, "band_gap_with_spin_orbit_eV": 0.0, "states_at_fermi_level_with_spin_orbit_per_eV_per_atom": 0.27, "dimensions_of_bonding": 3, "is_polar": false, "nearest_neighbours_Å": {"Si–Si": 2.43, "Au–Si": 2.54, "La–Au": 3.14, "La–Si": 3.17}, "neighbours": {"La1": "6 Si (2 at 3.17 and 4 at 3.23 Å), 8 Au at 3.54 Å and 4 La at 4.02 Å", "La2": "6 Au (4 at 3.14 and 2 at 3.34 Å), 6 Si (2 at 3.17 and 4 at 3.20 Å) and 3 La (1 at 3.85 and 2 at 4.02 Å) [2 more Si at 3.75 Å]", "Au": "4 Si (1 at 2.54, 2 at 2.76 and 1 at 2.80 Å), 1 Au at 2.77 Å and 5 La (2 at 3.14, 1 at 3.34 and 2 at 3.54 Å) [2 more Au at 3.52 Å]", "Si1": "1 Si at 2.43 Å, 2 Au at 2.54 Å and 6 La (4 at 3.20 and 2 at 3.23 Å)", "Si2": "6 Au (4 at 2.76 and 2 at 2.80 Å) and 3 La at 3.17 Å [2 more La at 3.75 Å]"}, "lowest_mixture_of_other_formulas": [{"formula": "La2Au3Si3", "space_group": "Pmmn", "share_of_atoms": 0.727, "formation_energy_eV_per_atom": -0.796, "structure_is_by_analogy": true}, {"formula": "LaAuSi", "space_group": "P6_3/mmc", "share_of_atoms": 0.273, "formation_energy_eV_per_atom": -0.94, "structure_is_by_analogy": true}], "energy_above_that_mixture_meV_per_atom": 96}, "structure": {"cell": {"a": 4.497, "b": 7.07, "c": 14.667}, "sites": [["La", "2a", 0, 0, 0], ["La", "4j", 0.5, 0, 0.3688], ["Au", "8l", 0, 0.3044, 0.3387], ["Si", "4h", 0, 0.1716, 0.5], ["Si", "4i", 0, 0, 0.2163]], "relaxed_in": "r²SCAN", "before_relaxation": {"source": "a guess, made by putting other elements into a structure that a learned potential had relaxed, and scaling its cell", "space_group": "Immm", "cell": {"a": 4.419, "b": 7.242, "c": 14.589}, "sites": [["La", "2a", 0, 0, 0], ["La", "4j", 0.5, 0, 0.3749], ["Au", "8l", 0, 0.3024, 0.3311], ["Si", "4h", 0, 0.1752, 0.5], ["Si", "4i", 0, 0, 0.2158]]}}, "notes_on_the_results": {"notes": ["The crystal lies 106 meV per atom above another structure of this formula, one from OQMD in space group Immm too but with its atoms arranged differently. That structure has a formation energy of −0.846 eV per atom and 21.6 Å³ per atom, and is listed with 11 atoms in its primitive cell. On its own mesh of k-points, that structure's gap is zero in r²SCAN.", "No lower state came from starting with parallel spins."]}, "run_times": {"relaxation_and_ground_state": ["The learned potential PET-MAD, first guess at the structure, which DFT may not use (11 atoms): 10 s on 4 vCPUs (AMD EPYC).", "Our DFT code, r²SCAN single point, 4 runs (11 atoms): from 9 s (135 k-points, light settings) to 18 s (135 k-points, spin-polarised, light settings) on 4 vCPUs, summing to 59 s.", "Our DFT code, r²SCAN single point (11 atoms, 432 k-points): 8 s on 16 vCPUs (AMD EPYC).", "Our DFT code, r²SCAN relaxation (11 atoms, 160 k-points, 5 steps): 15 s on 16 vCPUs (Intel Xeon).", "Our DFT code, r²SCAN single point with band energies (11 atoms, 192 k-points, bands at 175 k-points): 15 s on 16 vCPUs (AMD EPYC).", "Our DFT code, r²SCAN single point with density of states (11 atoms, 80 k-points, 640-point k-mesh for the density of states): 10 s on 16 vCPUs (AMD EPYC).", "Our DFT code, r²SCAN+SOC single point with density of states (11 atoms, 80 k-points, 640-point k-mesh for the density of states): 30 s on 16 vCPUs (AMD EPYC).", "Together these used 25 vCPU-minutes."]}}